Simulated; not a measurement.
{"formula": "CsNdHgSe3", "space_group": "Cmcm", "property": "lattice thermal conductivity", "of": {"temperature_K": 600}, "method": {"name": "the phonons' Boltzmann equation with three-phonon, four-phonon and isotope scattering, and wave-like tunnelling between branches, on forces from r²SCAN+rVV10", "program": "Our DFT code, phono3py 4.13 and FourPhonon 1.3, with our own scripts for the force constants", "known_error": "In our tests near 300 K, some in PBEsol, crystals that were too anharmonic for this method or had imaginary modes came out at 0.3 to 4 times the measured value."}, "notes": ["An element's sites are numbered in the order in which the structure lists them.", "Wavevectors q are in the reciprocal axes of the conventional cell. After ≡ comes the shortest equivalent one.", "Our tests of these vibrations against measurement had no crystal with a partly filled 4f shell in the core.", "The values leave out spin–orbit coupling.", "The remaining notes are on the crystal's structure and ground state.", "Nd is calculated as trivalent, with its 4f electrons held in the core, so their moment and levels are left out. Its PAW file is pslibrary's, regenerated with an added f projector that was set by agreement with VASP.", "The gap in r²SCAN+rVV10 is typically 20 to 30% too narrow, by our tests.", "With spin–orbit coupling a gap in r²SCAN+rVV10 is usually too narrow, so it needn't be nearer the real one than the gap without.", "The ground state's values with spin–orbit coupling are our DFT code's without it, plus the changes that VASP finds in r²SCAN, since our DFT code can't add it with our PAW files that hold 4f electrons in the core."], "caution": "Some of these results are doubtful; see the notes after them.", "structure": {"cell": {"a": 4.34, "b": 15.773, "c": 11.267}, "sites": [["Cs", "4c", 0, 0.2567, 0.25], ["Nd", "4a", 0, 0, 0], ["Hg", "4c", 0, 0.5461, 0.25], ["Se", "4c", 0, 0.9381, 0.25], ["Se", "8f", 0, 0.3742, 0.5471]], "relaxed_in": "r²SCAN+rVV10", "starting_structure": "a measured one from the Crystallography Open Database"}, "values": {"conductivity_W_per_m_K": null}, "ground_state": {"method": "r²SCAN+rVV10", "program": "our DFT code", "energy_above_hull_meV_per_atom": 0, "magnetic_order_without_4f_moments": "none"}, "notes_on_the_results": {"notes": ["The conductivity isn't settled, since in displacements as large as thermal motion's at 600 K the cubic forces are 33.0% of the harmonic ones, and we trust force constants of the lattice at rest only up to 30%. Its phonons' widths are on average 8.0% of their frequencies. The fitted force constants give no imaginary phonon.", "The solution itself came to 0.47 W/(m K), as a mean over directions. That and the figures below may be far off, and count as no values. In our tests, crystals that were too anharmonic mostly came out at 0.4 to 0.9 times their measured conductivities, but CuI at 4 times. The force constants were fitted to the forces in 118 randomly displaced supercells, with Born charges found by perturbation theory in our DFT code with r²SCAN.", "By direction, the solution came to 0.64 W/(m K) along a, 0.24 along b and 0.52 along c.", "The heat capacity is 1.28 MJ/(m³ K). In displacements as large as classical thermal motion's, the cubic forces are 33% of the harmonic ones. The strongest bonds set that figure, which says little of a loosely held atom. Over all the modes, most of which carry little heat, the phonons' widths are on average 8.0% of their frequencies. Four-phonon collisions make 24% of the scattering of those that carry the heat.", "Half of the heat is carried by phonons below 27 cm⁻¹, and nine tenths below 88, in a spectrum that reaches 196. Half is carried by free paths of over 5.2 nm, in modes that hold 1.5% of the heat capacity. Half is carried by phonons that are faster than 1.4 km/s, and half by those that live longer than 4.2 ps. These medians follow whichever modes still carry the heat, so more scattering can raise them. Those figures are of the mean over directions. In the worst one, half of the heat is carried by modes that hold 0.25% of the heat capacity, and the carriers' velocities have a median component that way of 1.0 km/s, and their lifetimes a median of 8.5 ps. In the best, those are 1.3%, 1.3 km/s and 3.6 ps.", "By frequency, in steps of 20 cm⁻¹ from zero, the shares of the heat are 33, 32, 13, 9, 6, 1 and 2%, with 4% above 140. By branch, counted from the lowest at each wavevector, the first 6 carry 16, 21, 22, 4, 2 and 2%, and the other 30 together 33%.", "These are the 8 modes with the largest shares of the heat on this mesh of 750 wavevectors, each with its number of equivalent wavevectors, its frequency, speed and lifetime, and their joint share: branch 3 at q = (1/15, 0, 0), ×2, 16 cm⁻¹, 2.9 km/s, 32 ps, 4.1%; branch 3 at q = (0, 0, 1/5), ×2, 20 cm⁻¹, 2.9 km/s, 17 ps, 2.6%; branch 2 at q = (1/15, 0, 0), ×2, 9 cm⁻¹, 1.7 km/s, 46 ps, 2.1%; branch 3 at q = (0, 1/5, 1/5), ×4, 21 cm⁻¹, 2.8 km/s, 8.8 ps, 1.9%; branch 2 at q = (1/15, 0, 1/5), ×4, 16 cm⁻¹, 1.9 km/s, 19 ps, 1.9%; branch 3 at q = (0, 1/5, 0), ×2, 10 cm⁻¹, 2.2 km/s, 32 ps, 1.9%; branch 2 at q = (0, 0, 1/5), ×2, 10 cm⁻¹, 1.7 km/s, 35 ps, 1.8%; branch 3 at q = (1/15, 1/5, 0), ×4, 19 cm⁻¹, 2.7 km/s, 9.6 ps, 1.8%. The modes nearest Γ also stand for the longer waves that the mesh misses, so their shares, and those of the lowest frequencies, depend on the mesh. The four-phonon rates are sampled at random, so the lifetime and share of a mode that is scattered mostly that way can be far off.", "It would be 30% higher without four-phonon scattering, the same with one isotope of each element, and 1% lower by relaxation times, which treat every collision as resisting the flow. Tunnelling between modes gives 24% of it, or 0.11 W/(m K), which is left out of the shares of the heat above. Our own correction for the longest sound waves, which phono3py's mesh samples poorly, gives 9% of the conductivity. In grains of 100 nm, whose walls scatter every phonon, it is 0.42 W/(m K), or 89% as much. That includes 0.11 W/(m K) of tunnelling, which was calculated again with the walls' scattering added to the modes' widths. Of the heat in those grains, tunnelling aside, half is carried below 31 cm⁻¹ and nine tenths below 90, and the lowest three branches carry 53%. With tunnelling, the conductivity within such a grain is 0.57 W/(m K) along a, 0.21 along b and 0.47 along c. Tunnelling isn't calculated again for the mean values without four-phonon scattering and with one isotope of each element, but is held at 0.11 W/(m K).", "By the fitted force constants, the lowest optical mode at Γ is 34 cm⁻¹, moving the atoms mostly along b, with 67% of its kinetic energy on Hg, 17% on Cs and 17% on Se (10% on Se1); and the lowest mode of the waves that double the cell, at the zone-boundary point q = (1, 0, 0) ≡ (0, 1, 0), is 19 cm⁻¹, moving the atoms mostly along c, with 36% of its kinetic energy on Se (20% on Se2 and 16% on Se1), 33% on Hg and 30% on Nd. Under 40 cm⁻¹ the fit can be off by tens of cm⁻¹, and can hide a weak instability. A mode can be low because its atoms are heavy, so these shares needn't show which atom is held most loosely.", "At 600 K its phonons are strongly damped. Heat then also shifts their frequencies, which is left out, and can change the value by a third or more. The 4f levels of Nd, which scatter phonons and hold heat in a real crystal, are left out.", "A separate calculation of its harmonic spectrum, by frozen waves, found no imaginary mode at its own wavevectors.", "The remaining notes are on the crystal's structure and ground state.", "The ground state's band edges weren't searched for again with spin–orbit coupling, so its gap with that may be too wide."]}, "run_times": {"this_property": ["Drawing of randomly displaced supercells: 1 s on 4 vCPUs (AMD EPYC).", "Our DFT code, r²SCAN+rVV10 single point, 122 runs: from 8 s (36 atoms, 2×2×2 k-mesh) to 46 s (60 atoms, 8 k-points) on 16 vCPUs (AMD EPYC), summing to 44 min.", "Our DFT code, r²SCAN DFPT permittivity and Born charges with their ground state (12 atoms, 48 k-points, 256-point k-mesh for the field's response in a reduced basis): 5.8 min on 16 vCPUs (AMD EPYC).", "phono3py and FourPhonon, phonon Boltzmann transport with three-phonon scattering and randomly sampled four-phonon processes, after a fit of force constants to given forces (12 atoms, 750 three-phonon q-points): 3.8 min on 16 vCPUs (AMD EPYC).", "Together these used 14 vCPU-hours."]}}